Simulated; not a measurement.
{"formula": "TbTe3", "space_group": "Cmcm", "property": "electric field gradients and quadrupole couplings", "method": {"name": "r²SCAN+rVV10", "program": "our DFT code", "known_error": "In our tests on 74 crystals, 83 quadrupole couplings of various elements lay typically 10% from the measured ones, and within 25% four times in five, though small ones can be far off."}, "notes": ["The gradients are for atoms at rest. Vzz is the tensor's principal value of largest size. A site's number counts its element's sites in the structure's order.", "Spin–orbit coupling is left out, which can move the gradients at and beside Te. In our tests it moved some heavy elements' by next to nothing, and Bi's in Bi₂Se₃ by over half.", "In our tests on five metals of lanthanides with 4f in the core, each relaxed in both codes, our DFT code's and VASP's gradients at atoms other than the lanthanide and Pt differed by up to a quarter, and small ones and their asymmetries by more.", "The remaining notes are on the crystal's structure and ground state.", "Tb is calculated as trivalent, with its 4f electrons held in the core, so their moment and levels are left out. Its PAW file is pslibrary's, regenerated with an added f projector that was set by agreement with VASP.", "The ground state's values with spin–orbit coupling are our DFT code's without it, plus the changes that VASP finds in r²SCAN, since our DFT code can't add it with our PAW files that hold 4f electrons in the core."], "values": {"sites": {"Tb": {"Vzz_1e21_V_per_m2": null}, "Te1": {"Vzz_1e21_V_per_m2": -5.55, "asymmetry": 0.34, "Vzz_axis": "along b (towards a neighbouring Tb)"}, "Te2": {"Vzz_1e21_V_per_m2": -59.5, "asymmetry": 0.11, "Vzz_axis": "along b"}, "Te3": {"Vzz_1e21_V_per_m2": -60.1, "asymmetry": 0.01, "Vzz_axis": "along b"}}}, "structure": {"cell": {"a": 4.275, "b": 25.722, "c": 4.359}, "sites": [["Tb", "4c", 0, 0.17, 0.25], ["Te", "4c", 0, 0.2942, 0.25], ["Te", "4c", 0, 0.5727, 0.25], ["Te", "4c", 0, 0.9271, 0.25]], "relaxed_in": "r²SCAN+rVV10", "starting_structure": "a calculated one from the Materials Project"}, "ground_state": {"method": "r²SCAN+rVV10", "program": "our DFT code", "energy_above_hull_meV_per_atom": 0, "magnetic_order_without_4f_moments": "none"}, "notes_on_the_results": {"notes": ["In 10²¹ V/m², Vzz comes out as −0.98 (asymmetry 0.37) at Tb. That isn't given as a value, since the 4f electrons are frozen as a round shell, which leaves out their own gradient.", "By Löwdin's projections, Te1's p orbital along the axis of Vzz holds 1.55 electrons, and the two across it 1.51 each on average; Te2's p orbital along the axis of Vzz holds 1.68 electrons, and the two across it 1.22 each on average; Te3's p orbital along the axis of Vzz holds 1.69 electrons, and the two across it 1.22 each on average. These counts move charge from anions to cations, so they compare only between sites with like neighbours, and to about 0.03 electron. In our tests such counts followed large changes of a gradient, but not always those of about 10%."]}, "run_times": {"this_property": ["Our DFT code, r²SCAN+rVV10 single point with electric field gradients, 2 runs (8 atoms): 12 s (810 k-points) and 26 s (1,760 k-points) on 16 vCPUs (AMD EPYC).", "Our DFT code, r²SCAN+rVV10 single point (8 atoms, 480 k-points): 13 s on 16 vCPUs (AMD EPYC).", "Together these used 14 vCPU-minutes."]}}